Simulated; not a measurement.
{"formula": "Ca2La2CuTi3O12", "space_group": "P4/mmm", "property": "refractive index and optical absorption", "method": {"name": "r²SCAN by independent particles, moved to HSE06's gap, without excitons, local fields, phonons or spin–orbit coupling", "program": "dft", "known_error": "We have no test on magnets, and in our tests on 54 other crystals with direct gaps over 1.2 eV, it missed the refractive index measured below the gap by 3% on average."}, "notes": ["The onsets share the error of HSE06's gap. In our tests on nine magnetic oxides of copper, HSE06's gap was always wider than the measured one, by 1.4 eV on average.", "The remaining notes are on the crystal's structure and ground state.", "r²SCAN can choose the wrong magnetic order, or give one to a crystal that really has none."], "caution": "Some of these results are doubtful; see the notes after them.", "values": {"refractive_index_at_long_wavelengths": 2.17, "electronic_permittivity": 4.69, "refractive_index_at_589_nm": 2.26, "refractive_index_at_589_nm_by_polarisation": {"across c": 2.31, "along c": 2.16}, "birefringence_at_long_wavelengths": 0.081, "birefringence_at_589_nm": 0.15, "abbe_number": null, "onset_of_direct_absorption_at_1_per_μm_eV": 2.96, "onset_above_band_gap_eV": 1.04, "onset_of_direct_absorption_at_10_per_μm_eV": 3.14, "direct_absorption_at_589_nm_per_μm": 0, "efficiency_of_an_ideal_solar_cell_0.5_μm_thick_by_direct_absorption_percent": 3.0}, "structure": {"cell": {"a": 3.82, "c": 16.888}, "sites": [["Ca", "2g", 0, 0, 0.091], ["La", "2g", 0, 0, 0.3716], ["Cu", "1c", 0.5, 0.5, 0], ["Ti", "1d", 0.5, 0.5, 0.5], ["Ti", "2h", 0.5, 0.5, 0.2474], ["O", "2e", 0, 0.5, 0.5], ["O", "2f", 0, 0.5, 0], ["O", "2h", 0.5, 0.5, 0.1434], ["O", "2h", 0.5, 0.5, 0.3854], ["O", "4i", 0, 0.5, 0.2725]], "relaxed_in": "r²SCAN", "starting_structure": "a calculated one from the Open Quantum Materials Database"}, "ground_state": {"method": "r²SCAN", "program": "dft", "energy_above_hull_meV_per_atom": 62, "magnetic_order": "antiferromagnetic"}, "notes_on_the_results": {"notes": ["Every transition is moved up by 1.71 eV, which makes the least direct gap 2.94 eV, as in HSE06. The band gap in HSE06 is 1.93 eV, and without phonons nothing is absorbed between the two.", "The transition across r²SCAN's least direct gap is forbidden or nearly so: its Kane energy 2|p|²/m is under 0.01 eV. No transition at that point up to 3.0 eV higher has a mean Kane energy of 1 eV.", "Some polarisation reaches 1 per μm at 2.96 eV, and at 4.29 eV all of them do, a spread of 1.33 eV. By axis, it is first reached at 2.96 eV across c and 4.29 eV along c.", "Up to 10 eV, the mean ε₂, smoothed by 0.1 eV, has peaks of 3.3 at 3.2 eV, 1.1 at 4.1 eV, 6.6 at 7.2 eV and 5.7 at 8.4 eV.", "The mean index rises by 0.1024 from 656 to 486 nm, for an Abbe number of 12.3, which doesn't count, since with phonons the crystal would absorb some of that light across its indirect gap.", "Sunlight (AM1.5G) offers 16.3 mA/cm² above the band gap of 1.93 eV, of which a film 500 nm thick on a mirror, with no reflection at its front, absorbs 2.1 by direct transitions. With only the radiative loss of a perfect absorber with that gap, a film's efficiency would be 3.0%. With so indirect a gap a real film also absorbs with a phonon's help, as silicon does, and could be far more efficient. That is as uncertain as the absorption near the edge.", "The shift exceeds the gap that it corrects, so the strength of the absorption near the edge is uncertain. Where that absorption is strong, the index is uncertain too, even at long wavelengths. In a magnet one shift for all transitions is crude, and those within an ion's own shell, which colour many such crystals, are missing. r²SCAN misplaces the f levels of La, so the transitions from or to them are unreliable.", "The remaining notes are on the crystal's structure and ground state.", "Without a U, the gap in r²SCAN of a compound with moments on an open d shell can be several times too narrow."]}, "run_times": {"this_property": ["HSE06 single point with band energies (40 atoms, 16 k-points, bands at 3 k-points, spin-polarised): 1.9 min on 32 vCPUs (Intel Xeon).", "r²SCAN single point with independent-particle optics (40 atoms, 196 k-points, 98-point k-mesh for the optics, 377 bands, k·p interpolation between the k-points, spin-polarised): 2.2 min on 16 vCPUs (AMD EPYC).", "r²SCAN single point with independent-particle optics (40 atoms, 196 k-points, 1 k-point for the optics, 148 empty bands, spin-polarised): 44 s on 16 vCPUs (AMD EPYC).", "Together these used 1.8 vCPU-hours."]}}